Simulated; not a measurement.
{"formula": "LaHfZn2", "space_group": "P4/mmm", "property": "orbital make-up of the electronic states", "method": {"name": "r²SCAN, with Löwdin's projections of the states", "program": "our DFT code", "known_error": "In our tests on 61 crystals, our DFT code and VASP agreed within 0.05 eV on a centre and 1 point on a share nine times in ten, but another choice of orbitals often changes a share by 10 to 60% of itself, and typically moves a centre by 0.1 eV, or by 0.3 for an early metal's d and 0.7 for a metal's p."}, "notes": ["Our DFT code projects the states on free atoms' orbitals, made orthogonal by Löwdin's method, and our own script averages over energy, so counts and shares are approximate.", "A shell's centre is the mean energy of the middle 80% of its filled states, over all its element's atoms, and its marks are the means around their 10% and 90% points. Its count includes its share of the bonds, so a formally empty shell has one too.", "In our tests against measurement (in arXiv:1505.05245 and arXiv:2007.11150), r²SCAN put the d states of Zn and Cd 1.6 to 3.2 eV too high.", "Energies are from the Fermi level, and states are counted down to −12 eV, or −17 for La 5d, Hf 5d and Zn 3d. A shell may have gaps between its marks, so its centre is a mean and needn't be a level. Weight in a distant band can pull a mark far out, and the centre too.", "Densities of states are of both spins, and are converged to about 5%, except beside narrow peaks and in dips. Those at the Fermi level are averaged over about 0.1 eV, so beside a steep edge they take in its tail.", "The rest of the states lies in shells that aren't named, such as most elements' outer s, or in no orbital, as between the atoms. Most metals' empty p shells aren't projected on, so their neighbours' counts and shares take in part of that weight.", "The d shell of La is wide enough to take in part of the neighbours' states, so its weight in the filled states and at the Fermi level can be too high.", "The f shell of La is empty in the free atom, so its count is mixed in from other states, and its weight in the filled states and at the Fermi level depends much on the projection.", "These states are calculated without spin–orbit coupling, which would split Hf 5d."], "structure": {"cell": {"a": 3.435, "c": 7.284}, "sites": [["La", "1a", 0, 0, 0], ["Hf", "1b", 0, 0, 0.5], ["Zn", "2h", 0.5, 0.5, 0.3004]], "relaxed_in": "r²SCAN", "starting_structure": "a calculated one from the Alexandria database"}, "values": {"filled_shells": {"La 5d": {"electrons_per_atom": 2.7, "centre_eV": -1.64, "lower_mark_eV": -4.8, "upper_mark_eV": -0.2}, "La 4f": {"electrons_per_atom": 0.2, "centre_eV": -1.04, "lower_mark_eV": -3.8, "upper_mark_eV": -0.1}, "Hf 5d": {"electrons_per_atom": 3.5, "centre_eV": -1.9, "lower_mark_eV": -5.3, "upper_mark_eV": -0.4}, "Zn 3d": {"electrons_per_atom": 9.9, "centre_eV": -7.3, "lower_mark_eV": -7.5, "upper_mark_eV": -7.1}}, "states_at_the_fermi_level_per_eV_per_atom": 0.7, "mean_states_per_eV_per_atom_in_ranges_from_the_fermi_level": {"−1.5 to 0 eV": 0.75, "−0.3 to 0 eV": 0.72, "0 to 0.3 eV": 0.74, "0 to 1.5 eV": 0.9}, "shares_at_the_fermi_level_percent": {"La 5d": 45, "Hf 5d": 31, "La 4f": 5, "Zn 3d": 1, "the rest": 19}, "states_at_the_fermi_level_per_eV_per_atom_of_its_element": {"La 5d": 1.24, "La 4f": 0.14, "Hf 5d": 0.85, "Zn 3d": 0.013}}, "ground_state": {"method": "r²SCAN", "program": "our DFT code", "energy_above_hull_meV_per_atom": 86, "magnetic_order": "none"}, "notes_on_the_results": {"notes": ["Within 1.5 eV of the Fermi level the density of states, per eV and atom and averaged over about 0.1 eV, is highest (1.48) at +1.25 eV. Within 1.5 eV of the Fermi level it is lowest (0.27) at +0.45 eV."]}, "run_times": {"this_property": ["Our DFT code, r²SCAN single point with density of states (4 atoms, 500 k-points, 3,249-point k-mesh for the density of states): 23 s on 4 vCPUs (Intel Xeon)."]}}